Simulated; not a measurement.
{"material": "amorphous SiO₂/largely crystalline HfO₂ with an oxide layer of 75% Nb and 25% Mo", "family": "dipole layers between amorphous silica and largely crystalline hafnia", "design": {"dopant": "Mo", "codopant": "Nb", "share": 75}, "added_cations_1e14_per_cm2": {"Mo": 1.81, "Nb": 5.44}, "method": "Learned potentials made this structure. NEP89 quenched the two films, and PET-MAD relaxed them, and then, with every mass set to 25 u, melted the middle of the stack at 5000 K, held it at 3200 K for 4.5 ps, cooled it to 1400 K in 9 ps and then to 100 K, and relaxed it. r²SCAN at 500 eV (PAW, Γ point, dipole correction) then relaxed it for up to 12 steps, towards 0.12 eV/Å. Atoms tagged 0 stayed where the potentials put them, and those tagged 2 moved as one body. The undoped stacks' and crystalline oxides' values were calculated beforehand in the DFT code, with the same PAW files. A threshold shift is the vacuum step of a blank, which is the same stack with a layer of HfO₂, less this stack's.", "check_against_measurements": "This method missed its check: for six elements, differences between mean shifts were 0.32 V off, where 0.25 was allowed and predicting no change gives 0.44. That supports a large change's direction, and not its size. The other quantities are unchecked. No measured shift was compared for Mo. No measured shift was compared for Nb.", "limits": "There is no silicon channel, gate metal or fixed charge, and the layer was put at the interface by hand. The potentials have no explicit long-range electrostatics. PET-MAD's energies favour large dipoles more than r²SCAN's do, so it probably exaggerates differences between layers. The slab's free faces can set its gap. The melt's height is fixed by an assumed volume for each oxide, which the added thickness mostly repeats.", "note": "This is one small glass. Its step scatters from glass to glass by 0.6 to 1.2 V, depending on the layer, so only the mean of many is a prediction. A state's shares are as the DFT code divides it among the atoms, and another division would give other shares.", "zero_of_the_shifts": "The blank only adds HfO₂ to HfO₂, which should shift nothing, yet its vacuum step lies 0.26 ± 0.05 V from that of the stack with no layer, for an unknown cause. So the zero of these shifts is unsure by about that much, and those from the blank were mostly more negative than the measured ones. This layer's mean shift is negative from the blank and positive from the stack with no layer, so the calculation doesn't show which way it moves a threshold.", "threshold_shift_of_all_cells_V": {"mean": -0.178, "standard_error": 0.065, "cells": 124, "mean_from_the_stack_with_no_layer": 0.084}, "r2SCAN": {"vacuum_step_hafnia_less_silica_eV": -2.619, "slab_gap_eV": 2.153, "highest_filled_state_shares": {"O": 0.95, "Si": 0.05, "Hf": 0.0, "Mo": 0.0, "Nb": 0.0}, "lowest_empty_state_shares": {"O": 0.36, "Si": 0.0, "Hf": 0.03, "Mo": 0.46, "Nb": 0.15}, "threshold_shift_V": 1.001, "largest_force_left_eV_per_angstrom": 0.038, "dopants": {"Mo": {"effective_coordination_number": 4.35, "oxygen_bond_angstrom": 1.821, "share_of_its_oxygens_on_Si": 0.1, "share_of_its_oxygens_on_Hf": 0.5}, "Nb": {"effective_coordination_number": 4.2, "oxygen_bond_angstrom": 1.89, "share_of_its_oxygens_on_Si": 0.28, "share_of_its_oxygens_on_Hf": 0.4}}, "Si_O_Si_bridges": 44, "oxygens_on_one_Si": 9, "O_O_bonds": 0}, "structure_from_the_learned_potentials": {"cell_angstrom": [10.5, 10.5, 30.0], "elements": "O O O O Si O Si O O O O O Si O O Si Si Si O Si Si O O O Si O Si O O Si O O O Si O O O O O Si Si O O Si O O O O O Si Si O O O O O O Si Si O Si O O O Si Si O O Si O O Si O O Hf Hf O O O O O O O O O Hf Hf O Hf O Hf Hf Hf Hf O O Hf O Hf O O O O O O O O Hf Hf O Hf Hf Hf O O O Hf O O O O O O Hf O Hf O O O O O O Hf Hf O O O Hf O O O O Hf Hf O O O O O O O O O O O Mo Nb Nb O O O Nb Nb Nb O O O O Mo O Nb O O", "tags": "10110000110111101011100100001110110111110001000101110100000011100101001011211212112221121211122221221211121222221122222121121111121221211112221211111111111111111111111111111", "positions_angstrom": [[3.095, 8.402, 9.898], [8.443, 6.073, 7.791], [6.71, 7.862, 12.93], [5.85, 10.484, 12.145], [9.724, 2.888, 8.272], [2.887, 0.908, 7.977], [4.263, 3.494, 6.944], [10.034, 6.24, 5.781], [0.724, 9.43, 10.041], [0.646, 1.8, 12.416], [4.219, 4.968, 6.278], [9.659, 5.725, 17.425], [3.441, 1.809, 9.226], [5.099, 7.016, 10.728], [1.292, 7.457, 11.592], [7.697, 0.242, 5.802], [1.777, 2.744, 11.684], [8.454, 5.959, 6.158], [6.871, 1.878, 10.821], [1.456, 5.774, 11.663], [5.292, 7.209, 12.362], [3.634, 6.554, 8.139], [2.22, 6.694, 5.975], [9.154, 2.002, 9.519], [1.938, 1.7, 6.89], [7.77, 4.581, 5.567], [6.352, 8.117, 6.061], [4.83, 7.526, 5.917], [8.554, 6.039, 10.475], [5.98, 0.543, 10.626], [8.678, 3.633, 11.623], [3.028, 2.708, 6.188], [8.906, 8.777, 8.924], [8.608, 5.198, 9.108], [8.655, 2.882, 7.085], [7.482, 4.013, 9.332], [4.186, 8.221, 13.007], [2.076, 5.777, 13.341], [2.336, 1.982, 10.382], [8.033, 2.842, 10.358], [7.491, 9.409, 8.445], [9.236, 10.458, 5.358], [0.541, 7.594, 7.876], [1.892, 8.777, 10.918], [6.641, 9.567, 5.329], [3.904, 3.24, 8.537], [10.012, 4.357, 8.907], [6.658, 9.909, 9.716], [6.643, 8.289, 7.644], [3.703, 6.895, 9.781], [8.924, 5.232, 11.862], [2.362, 9.826, 12.068], [7.672, 0.173, 7.436], [7.229, 7.574, 18.635], [0.144, 10.117, 7.643], [0.609, 8.67, 5.474], [5.844, 3.1, 6.773], [0.024, 8.908, 8.724], [0.727, 7.261, 6.275], [7.322, 1.73, 5.25], [1.269, 6.855, 14.399], [1.262, 4.165, 11.234], [2.812, 5.832, 10.613], [1.306, 0.767, 5.718], [0.179, 10.134, 6.013], [2.999, 9.218, 13.429], [0.671, 2.4, 7.691], [10.371, 5.725, 12.223], [3.73, 6.478, 6.542], [7.495, 7.1, 5.515], [4.632, 0.998, 9.917], [7.357, 3.101, 6.156], [7.46, 5.463, 20.38], [2.304, 1.699, 20.568], [7.391, 7.083, 24.322], [1.222, 3.573, 20.597], [3.45, 4.607, 15.466], [8.539, 1.833, 24.75], [7.843, 3.365, 19.003], [8.865, 3.584, 22.937], [4.677, 7.238, 19.274], [2.329, 5.361, 20.841], [3.289, 5.329, 24.748], [0.892, 3.58, 22.744], [0.852, 8.832, 24.703], [1.148, 0.036, 20.757], [8.907, 8.931, 19.421], [8.54, 8.831, 24.75], [6.377, 3.602, 20.567], [6.14, 3.585, 22.738], [3.412, 8.768, 18.597], [3.682, 1.929, 19.002], [1.125, 7.039, 20.645], [7.392, 3.583, 24.324], [3.295, 8.836, 24.747], [6.099, 8.834, 24.691], [4.731, 8.835, 23.217], [2.132, 6.776, 18.718], [9.983, 8.833, 23.228], [3.294, 1.833, 24.746], [4.192, 1.615, 16.852], [3.611, 3.583, 22.929], [8.378, 1.152, 13.707], [5.004, 5.293, 21.002], [7.08, 6.726, 15.782], [3.615, 7.084, 22.937], [7.703, 0.188, 19.146], [4.73, 1.835, 23.217], [7.394, 0.082, 24.323], [0.85, 1.834, 24.705], [9.982, 1.834, 23.229], [2.144, 3.582, 24.327], [6.126, 0.043, 20.609], [10.259, 0.048, 19.325], [8.864, 7.086, 22.932], [6.094, 5.334, 24.694], [2.144, 7.083, 24.328], [6.141, 7.082, 22.736], [0.893, 7.086, 22.743], [4.995, 3.496, 19.109], [3.614, 0.086, 22.93], [9.794, 8.979, 17.376], [5.042, 8.885, 21.167], [2.149, 0.083, 24.329], [10.223, 1.802, 21.106], [6.245, 7.194, 20.623], [2.505, 3.666, 18.954], [1.78, 1.058, 17.945], [5.01, 1.798, 20.963], [0.847, 5.337, 24.695], [1.614, 6.476, 15.914], [8.537, 5.336, 24.747], [4.728, 5.333, 23.219], [3.766, 5.257, 19.271], [6.098, 1.836, 24.691], [10.259, 8.859, 21.147], [10.302, 5.262, 20.998], [9.14, 5.092, 19.194], [1.746, 9.078, 17.502], [8.867, 0.083, 22.938], [0.893, 0.082, 22.748], [6.142, 0.082, 22.737], [0.536, 7.203, 17.374], [9.978, 5.336, 23.223], [9.554, 1.346, 17.478], [6.124, 0.34, 15.203], [4.677, 8.408, 16.954], [3.463, 0.002, 14.363], [0.506, 0.461, 15.418], [10.098, 6.962, 14.51], [8.0, 5.66, 13.122], [5.039, 5.537, 17.526], [10.047, 7.167, 19.362], [10.117, 3.241, 14.699], [8.292, 8.964, 14.524], [0.392, 0.19, 17.217], [8.897, 1.805, 19.553], [3.809, 4.419, 13.816], [5.002, 5.757, 13.098], [4.46, 10.47, 19.12], [2.24, 8.882, 20.355], [10.154, 1.677, 14.022], [5.916, 7.089, 17.289], [7.53, 10.008, 13.046], [10.272, 3.378, 19.212], [7.514, 8.796, 20.865], [4.975, 2.702, 14.311], [1.861, 8.362, 14.194], [4.657, 1.188, 15.19], [8.643, 9.719, 11.795], [8.188, 7.123, 14.323], [7.565, 1.858, 20.94], [2.879, 3.042, 12.851]]}, "structure_after_r2SCAN": {"cell_angstrom": [10.5, 10.5, 30.0], "elements": "O O O O Si O Si O O O O O Si O O Si Si Si O Si Si O O O Si O Si O O Si O O O Si O O O O O Si Si O O Si O O O O O Si Si O O O O O O Si Si O Si O O O Si Si O O Si O O Si O O Hf Hf O O O O O O O O O Hf Hf O Hf O Hf Hf Hf Hf O O Hf O Hf O O O O O O O O Hf Hf O Hf Hf Hf O O O Hf O O O O O O Hf O Hf O O O O O O Hf Hf O O O Hf O O O O Hf Hf O O O O O O O O O O O Mo Nb Nb O O O Nb Nb Nb O O O O Mo O Nb O O", "tags": "10110000110111101011100100001110110111110001000101110100000011100101001011211212112221121211122221221211121222221122222121121111121221211112221211111111111111111111111111111", "positions_angstrom": [[3.174, 8.348, 9.923], [8.443, 6.073, 7.791], [6.832, 7.77, 12.863], [5.879, 10.427, 12.129], [9.724, 2.888, 8.272], [2.887, 0.908, 7.977], [4.263, 3.494, 6.944], [10.034, 6.24, 5.781], [0.774, 9.406, 10.024], [0.66, 1.779, 12.366], [4.219, 4.968, 6.278], [9.675, 5.312, 17.171], [3.436, 1.808, 9.211], [5.21, 6.941, 10.673], [1.286, 7.366, 11.488], [7.697, 0.242, 5.802], [1.755, 2.716, 11.594], [8.454, 5.959, 6.158], [6.869, 1.886, 10.835], [1.543, 5.717, 11.654], [5.415, 7.097, 12.309], [3.634, 6.554, 8.139], [2.22, 6.694, 5.975], [9.142, 2.0, 9.508], [1.938, 1.7, 6.89], [7.77, 4.581, 5.567], [6.352, 8.117, 6.061], [4.83, 7.526, 5.917], [8.705, 6.022, 10.516], [5.975, 0.55, 10.625], [8.762, 3.582, 11.625], [3.028, 2.708, 6.188], [8.905, 8.78, 8.94], [8.633, 5.216, 9.119], [8.655, 2.882, 7.085], [7.49, 4.055, 9.392], [4.288, 8.093, 12.942], [2.244, 5.666, 13.264], [2.255, 1.948, 10.286], [8.041, 2.84, 10.365], [7.491, 9.409, 8.445], [9.236, 10.458, 5.358], [0.541, 7.594, 7.876], [1.924, 8.702, 10.878], [6.641, 9.567, 5.329], [3.904, 3.24, 8.537], [10.012, 4.357, 8.907], [6.613, 9.925, 9.682], [6.643, 8.289, 7.644], [3.782, 6.842, 9.775], [9.055, 5.165, 11.875], [2.389, 9.7, 12.073], [7.672, 0.173, 7.436], [7.268, 7.227, 18.442], [0.144, 10.117, 7.643], [0.609, 8.67, 5.474], [5.844, 3.1, 6.773], [0.024, 8.908, 8.724], [0.727, 7.261, 6.275], [7.322, 1.73, 5.25], [1.501, 6.647, 14.405], [1.246, 4.152, 11.156], [2.925, 5.775, 10.64], [1.306, 0.767, 5.718], [0.179, 10.134, 6.013], [3.084, 9.054, 13.376], [0.671, 2.4, 7.691], [10.47, 5.664, 12.375], [3.73, 6.478, 6.542], [7.495, 7.1, 5.515], [4.602, 1.035, 9.982], [7.357, 3.101, 6.156], [7.506, 5.096, 20.155], [2.328, 1.344, 20.35], [7.442, 6.706, 24.068], [1.271, 3.214, 20.345], [3.57, 4.28, 15.281], [8.59, 1.456, 24.496], [7.884, 3.006, 18.764], [8.916, 3.208, 22.683], [4.727, 6.9, 19.018], [2.372, 4.996, 20.603], [3.34, 4.953, 24.493], [0.942, 3.204, 22.49], [0.903, 8.456, 24.448], [1.194, -0.328, 20.506], [8.934, 8.558, 19.178], [8.591, 8.454, 24.496], [6.428, 3.242, 20.309], [6.191, 3.208, 22.483], [3.393, 8.386, 18.341], [3.742, 1.57, 18.797], [1.173, 6.684, 20.369], [7.442, 3.206, 24.069], [3.346, 8.46, 24.492], [6.15, 8.458, 24.437], [4.782, 8.458, 22.963], [2.19, 6.444, 18.509], [10.034, 8.457, 22.974], [3.345, 1.457, 24.492], [4.331, 1.381, 16.697], [3.661, 3.206, 22.675], [8.39, 1.023, 13.66], [5.045, 4.945, 20.754], [7.202, 6.7, 15.662], [3.666, 6.707, 22.683], [7.726, -0.198, 18.911], [4.781, 1.458, 22.962], [7.445, -0.295, 24.069], [0.901, 1.458, 24.451], [10.033, 1.457, 22.975], [2.195, 3.205, 24.073], [6.165, -0.334, 20.35], [10.289, -0.328, 19.098], [8.914, 6.71, 22.678], [6.145, 4.957, 24.44], [2.195, 6.706, 24.073], [6.192, 6.705, 22.481], [0.944, 6.709, 22.489], [5.045, 3.15, 18.876], [3.665, -0.291, 22.676], [9.75, 8.654, 17.134], [5.083, 8.508, 20.922], [2.2, -0.294, 24.074], [10.241, 1.424, 20.852], [6.292, 6.831, 20.379], [2.558, 3.306, 18.727], [1.812, 0.7, 17.747], [5.04, 1.429, 20.714], [0.897, 4.961, 24.441], [1.944, 6.221, 15.88], [8.588, 4.959, 24.492], [4.779, 4.956, 22.965], [3.8, 4.91, 19.018], [6.149, 1.459, 24.436], [10.306, 8.474, 20.896], [10.344, 4.902, 20.74], [9.171, 4.714, 18.95], [1.681, 8.741, 17.317], [8.918, -0.294, 22.683], [0.944, -0.295, 22.493], [6.193, -0.294, 22.483], [0.46, 6.845, 17.045], [10.029, 4.96, 22.968], [9.538, 0.995, 17.295], [6.255, 0.053, 15.088], [4.656, 8.098, 16.725], [3.552, -0.167, 14.312], [0.533, 0.203, 15.25], [10.334, 6.782, 14.786], [8.107, 5.554, 13.14], [5.123, 5.206, 17.281], [10.104, 6.806, 19.07], [10.155, 3.024, 14.752], [8.643, 8.826, 14.246], [0.416, -0.162, 17.014], [8.945, 1.432, 19.284], [4.026, 4.188, 13.653], [5.161, 5.641, 13.043], [4.461, 10.094, 18.893], [2.289, 8.528, 20.142], [10.171, 1.522, 13.957], [5.913, 6.806, 17.1], [7.6, 9.886, 12.911], [10.32, 3.014, 18.964], [7.557, 8.435, 20.65], [5.14, 2.455, 14.111], [1.986, 8.184, 14.176], [4.822, 0.963, 15.044], [8.645, 9.782, 11.583], [8.393, 7.017, 14.282], [7.583, 1.48, 20.672], [2.966, 2.968, 12.661]]}, "run_times": ["melt and quench of 2 cells with the learned potential PET-MAD, 64 runs (173 atoms): 2,499 to 8,274 s each on 4 vCPUs (AMD EPYC, Intel Xeon).", "r²SCAN relaxation, 127 runs (173 atoms): 129 to 1,338 s each on 16 vCPUs (AMD EPYC, Intel Xeon).", "HSE06 single point, 4 runs (173 atoms): 445 to 1,099 s each on 16 vCPUs (AMD EPYC, Intel Xeon)."]}